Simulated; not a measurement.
{"formula": "Fe8Si", "space_group": "I4/mmm", "property": "relaxed structure and formation energy", "method": {"name": "r²SCAN", "program": "dft", "known_error": "On magnetic metals in our tests, it missed measured formation enthalpies by 0.08 eV per atom and volumes by 2% on average. Its competing phases and elements may have used any of our builds. Put on one zero, their energies agreed within 0.13 meV per atom in nine of ten, but about one magnetic run in fifty ended in another state."}, "notes": ["A learned potential took the relaxation's first steps, and DFT finished it. No distortion of lower symmetry was looked for, except any that an order of spins or orbitals brings, so the crystal may be unstable against one.", "The hull is built from a list of measured and predicted phases of these elements, in the same method. Most of those were relaxed by a learned potential and then loosely by DFT, which in a few left the potential's cell as it was.", "In our tests the cohesive energies of 22 transition metals missed by 0.4 eV per atom on average, and a compound carries its elements' errors in proportion.", "The states at the Fermi level are averaged over about 0.1 eV.", "A label such as Fe1 counts that element's sites, in the structure's order.", "The formation energy is relative to ferromagnetic bcc Fe and diamond Si.", "r²SCAN puts the magnetic metals Cr, Fe and Co too low in energy beside many of their compounds, so one that has been made can seem unstable, most of all where that element is among its competing phases. In our tests, the formation energies of CoSb, Co₂P, Zr₂Co, HfCo₂, FeGe, FeSi and Cr₃Si lay about 0.1 to 0.2 eV per atom above measured ones, but those of Pt's alloys with Cr or Fe (CrPt₃, FePt, FePt₃ and Fe₃Pt) lay about as far below.", "r²SCAN can give a metal moments that are too large, or that the real one lacks, and can choose the wrong order."], "caution": "Some of these results are doubtful; see the notes after them.", "values": {"formation_energy_eV_per_atom": -0.035, "energy_above_hull_meV_per_atom": 80, "cohesive_energy_eV_per_atom": 4.7, "band_gap_eV": 0.0, "states_at_fermi_level_per_eV_per_atom": 0.58, "unenhanced_sommerfeld_coefficient_mJ_per_K2_per_mol_of_atoms": 1.38, "density_g_per_cm3": 7.47, "volume_Å3_per_atom": 11.73, "magnetic_order": "ferromagnetic", "kind_of_order_is_decided_in_this_method": true, "net_moment_μB_per_formula_unit": 20.64, "dimensions_of_bonding": 3, "is_polar": false, "nearest_neighbours_Å": {"Fe–Fe": 2.4, "Fe–Si": 2.41}, "neighbours": {"Fe1": "10 Fe at 2.40 to 2.66 Å and 2 Si at 2.59 Å [cuboctahedron]", "Fe2": "1 Si at 2.41 Å and 11 Fe at 2.47 to 2.65 Å [cuboctahedron]", "Si": "12 Fe (4 at 2.41 and 8 at 2.59 Å) [cuboctahedron]"}, "shortest_distances_of_other_pairs_Å": {"Si–Si": 3.93}, "lowest_mixture_of_other_formulas": [{"formula": "Fe10Si", "space_group": "C2/m", "share_of_atoms": 0.524, "formation_energy_eV_per_atom": -0.097, "structure_is_by_analogy": true}, {"formula": "Fe13Si2", "space_group": "C2/m", "share_of_atoms": 0.476, "formation_energy_eV_per_atom": -0.133, "structure_is_by_analogy": true}], "energy_above_that_mixture_meV_per_atom": 79}, "structure": {"cell": {"a": 7.33, "c": 3.929}, "sites": [["Fe", "8h", 0.3365, 0.3365, 0], ["Fe", "8i", 0.3289, 0, 0], ["Si", "2a", 0, 0, 0]], "relaxed_in": "r²SCAN", "before_relaxation": {"source": "a calculated one from the Alexandria database", "space_group": "I4/mmm", "cell": {"a": 7.32, "c": 3.889}, "sites": [["Fe", "8h", 0.3365, 0.3365, 0], ["Fe", "8i", 0.3297, 0, 0], ["Si", "2a", 0, 0, 0]]}}, "notes_on_the_results": {"notes": ["In a separate calculation of its elastic constants at 0 K, a strain lowered the structure's energy, so it came out mechanically unstable. These values are for it undistorted.", "The crystal lies 80 meV per atom above another structure of this formula, one from our own calculations in space group C2/m. That structure has a formation energy of −0.115 eV per atom and 11.5 Å³ per atom, and is listed with 18 atoms in its primitive cell. On its own mesh of k-points, that structure's gap is zero in r²SCAN."]}, "run_times": {"relaxation_and_ground_state": ["The learned potential PET-OMat, first guess at the structure, which DFT may not use (9 atoms): 7 s on 4 vCPUs (AMD EPYC).", "r²SCAN single point, 7 runs (9 atoms): from 9 s (96 k-points, spin-polarised) to 31 s (500 k-points, spin-polarised, light settings) on 4 vCPUs (AMD EPYC), summing to 1.8 min.", "r²SCAN single point, 12 runs (spin-polarised): from 7 s (18 atoms, 250 k-points, light settings) to 34 s (9 atoms, 900 k-points) on 16 vCPUs (AMD EPYC), summing to 3.5 min.", "r²SCAN relaxation, 9 runs (spin-polarised): from 10 s (9 atoms, 360 k-points, 6 steps) to 86 s (36 atoms, 5×5×5 k-mesh, 6 steps) on 16 vCPUs (AMD EPYC), summing to 5.1 min.", "r²SCAN single point with band energies (9 atoms, 1,029 k-points, bands at 229 k-points, spin-polarised): 21 s on 16 vCPUs (AMD EPYC).", "Together these used 2.5 vCPU-hours."]}}